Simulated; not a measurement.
{"material": "amorphous Si₇₆Mg₂₄ oxide", "family": "silicate glasses and oxynitrides", "design": {"base": "Si", "second": "Mg", "second_percent": 24, "third": null, "third_percent": 0, "fourth": null, "fourth_percent": 0, "nitrogen": 0}, "nominal_atomic_percent": {"Mg": 8.7, "O": 63.77, "Si": 27.54}, "method": "One cell of this glass, which learned potentials quenched from the melt and DFT then relaxed. One cell's values scatter about the glass's. Springs kept the hot anions from pairing. So fast a quench leaves more disorder than a real glass has, and the composition may really crystallise or unmix. VASP then calculated the cells in r²SCAN+rVV10 at one k-point, without spin. A cell counts as relaxed if no force is over 0.15 eV/Å. A learned potential proposes how the ions follow a strain or a field, and directions in which it slides are pinned. That can leave one cell's modulus a fifth too high. The moduli are Voigt's averages, an upper bound. Neighbours are counted within 1.32 times the cation's usual distance to its three nearest anions, and their means are over the cations. The mean bond length averages each kind of bond's median. The formation energy is from the elements' crystals and molecules, whose runs had their own cutoff and k-meshes, with no correction. The electrons' responses are plain r²SCAN's. The spectrum is of independent electrons on a finer mesh, with the empty bands raised by HSE06's shift. Tauc's line is fitted where α is 30,000 to 200,000 per cm, and no gap is given where it ends well below the cells' lowest transitions. The index is at 633 nm, from ε∞ in a finite field, with that spectrum's dispersion.", "check_against_measurements": {"summary": "Against measurements on dense films and bulk glasses of oxides and oxynitrides, this method's mean error, and its root-mean-square error in a change, were: density 1% low and 5% (45 cases); Young's modulus 18% low and 21% (29 cases); index 1% high and 3% (34 cases); dielectric constant κ 3% low and 37% (76 cases); Tauc gap 13% low and 23% (31 cases, and 1 with no value). Over amorphous materials of all sorts, they were 1% high and 2% for 50 bond lengths, and 1% high and 13% for 53 coordination numbers. No formation energy or thermal conductivity was compared.", "properties": {"density": {"bar": "met", "least_change_taken_as_resolved": "12%"}, "Young's modulus": {"bar": "missed, with an error in a change of 21% (23% among films), against a bar of 11% and 64% for predicting no change", "least_change_taken_as_resolved": "26%"}, "refractive index": {"bar": "missed, with an error in a change of 4.1% among films, against a bar of 3.5% and 19% for predicting no change", "least_change_taken_as_resolved": "7%"}, "dielectric constant κ": {"bar": "missed, with an error in a change of 37% (45% among films), against a bar of 15% and 90% for predicting no change", "least_change_taken_as_resolved": "45%"}, "Tauc gap": {"bar": "missed, with an error in a change of 23%, against a bar of 9% and 39% for predicting no change", "least_change_taken_as_resolved": "26%"}, "mean bond length": {"bar": "missed, with an error in a change of 2.7% among films, against a bar of 2% and 22% for predicting no change", "least_change_taken_as_resolved": "4%"}, "mean coordination number": {"bar": "missed, with an error in a change of 13% (15% among films), against a bar of 10% and 69% for predicting no change", "least_change_taken_as_resolved": "17%"}}}, "atoms_in_the_cell": {"Mg": 9, "O": 65, "Si": 28}, "density_g_per_cm3": 2.397, "youngs_modulus_gpa": 75.19, "mean_coordination": 4.054, "mean_bond_length_angstrom": 1.721, "formation_energy_ev_per_atom": -2.964, "static_dielectric_constant": 5.253, "refractive_index": 1.51, "tauc_gap_ev": 6.363, "bulk_modulus_gpa": 51.557, "shear_modulus_gpa": 29.91, "electronic_dielectric_constant": 2.255, "hse06_gap_between_levels_at_gamma_ev": 5.885, "failures": [], "structure_from_the_learned_potential": {"cubic_cell_side_angstrom": 11.249, "positions_angstrom": {"Mg": [[1.402, 5.253, 7.056], [3.473, 5.52, 1.357], [3.331, 1.412, 1.931], [0.551, 6.095, 2.583], [3.199, 10.14, 10.018], [5.483, 7.641, 2.579], [4.902, 2.359, 4.493], [1.543, 6.76, 10.404], [7.735, 3.003, 5.244]], "O": [[4.634, 3.065, 6.321], [2.574, 0.826, 5.956], [2.912, 2.126, 3.725], [0.703, 2.513, 5.257], [5.14, 1.467, 2.68], [1.497, 2.186, 0.835], [5.191, 5.523, 7.383], [9.388, 1.134, 9.409], [6.158, 0.211, 0.737], [4.901, 4.336, 9.73], [3.025, 0.387, 0.075], [6.978, 6.202, 2.735], [10.799, 7.819, 7.841], [2.847, 2.602, 9.877], [2.967, 4.48, 8.089], [11.027, 1.199, 7.344], [8.113, 8.789, 3.55], [7.367, 9.123, 0.295], [0.464, 4.554, 1.559], [0.757, 0.82, 9.862], [2.197, 9.397, 3.711], [9.452, 4.26, 8.881], [6.579, 1.507, 5.193], [7.411, 11.214, 3.04], [5.074, 9.462, 10.575], [0.283, 3.684, 7.56], [2.716, 5.173, 10.794], [0.42, 8.695, 10.266], [6.413, 3.95, 4.198], [0.95, 0.389, 3.711], [9.719, 6.839, 3.055], [4.969, 4.473, 1.968], [7.732, 0.537, 7.329], [10.096, 2.503, 1.117], [4.555, 7.234, 0.93], [0.955, 10.01, 1.474], [3.08, 5.047, 5.671], [0.178, 3.492, 10.344], [3.005, 8.13, 10.203], [5.568, 9.332, 3.268], [7.572, 2.211, 1.862], [9.766, 8.035, 5.466], [8.135, 3.82, 11.114], [0.995, 8.931, 5.979], [6.895, 10.168, 5.45], [8.491, 6.77, 0.703], [0.848, 7.328, 1.065], [7.079, 11.071, 9.668], [3.526, 9.744, 6.085], [10.788, 9.296, 3.47], [0.607, 5.706, 8.994], [4.87, 6.156, 3.94], [2.946, 10.992, 8.386], [3.091, 7.484, 5.182], [9.904, 8.956, 0.908], [5.1, 0.274, 6.961], [9.127, 8.238, 9.778], [2.435, 5.885, 3.101], [7.207, 5.218, 9.064], [7.319, 2.536, 8.996], [5.376, 6.987, 9.633], [0.488, 6.335, 5.812], [8.834, 4.514, 2.228], [10.502, 10.264, 8.589], [9.437, 2.965, 5.993]], "Si": [[11.16, 7.738, 6.264], [5.657, 5.553, 8.948], [0.888, 10.138, 3.119], [8.514, 6.082, 2.169], [3.292, 6.108, 4.431], [6.444, 10.311, 10.931], [10.504, 8.758, 9.083], [6.547, 0.973, 2.121], [2.015, 1.456, 10.672], [10.795, 0.579, 8.803], [8.023, 3.909, 9.516], [1.808, 1.467, 4.68], [0.255, 8.764, 0.682], [9.586, 8.31, 3.902], [6.918, 9.895, 3.851], [4.106, 4.423, 6.829], [0.24, 3.263, 0.721], [8.651, 3.206, 1.253], [2.449, 8.935, 5.258], [3.29, 4.136, 9.697], [3.514, 11.138, 6.927], [11.041, 4.329, 9.021], [5.835, 5.0, 3.177], [6.543, 0.303, 6.234], [7.859, 1.002, 8.856], [4.513, 7.86, 10.693], [10.877, 2.574, 6.48], [8.699, 8.259, 0.087]]}}, "structure_relaxed_by_dft": {"cubic_cell_side_angstrom": 11.231, "positions_angstrom": {"Mg": [[1.4, 5.257, 7.037], [3.443, 5.51, 1.36], [3.333, 1.429, 1.917], [0.542, 6.092, 2.592], [3.174, 10.117, 10.013], [5.455, 7.633, 2.578], [4.897, 2.36, 4.48], [1.53, 6.745, 10.396], [7.734, 2.997, 5.199]], "O": [[4.618, 3.042, 6.31], [2.591, 0.839, 5.942], [2.911, 2.145, 3.708], [0.709, 2.511, 5.248], [5.133, 1.466, 2.683], [1.508, 2.189, 0.835], [5.175, 5.511, 7.368], [9.372, 1.13, 9.41], [6.15, 0.209, 0.737], [4.897, 4.326, 9.711], [3.026, 0.378, 0.087], [6.956, 6.192, 2.717], [10.793, 7.798, 7.825], [2.848, 2.59, 9.859], [2.952, 4.47, 8.078], [11.007, 1.205, 7.339], [8.096, 8.771, 3.528], [7.344, 9.096, 0.296], [0.469, 4.564, 1.541], [0.754, 0.805, 9.857], [2.204, 9.363, 3.701], [9.439, 4.238, 8.856], [6.574, 1.504, 5.177], [7.408, 11.193, 3.031], [5.052, 9.447, 10.562], [0.29, 3.684, 7.541], [2.706, 5.16, 10.78], [0.417, 8.682, 10.248], [6.4, 3.948, 4.191], [0.966, 0.382, 3.714], [9.702, 6.826, 3.059], [4.938, 4.459, 1.967], [7.739, 0.539, 7.317], [10.093, 2.488, 1.126], [4.536, 7.221, 0.932], [0.967, 10.003, 1.464], [3.066, 5.029, 5.666], [0.181, 3.474, 10.32], [2.986, 8.111, 10.182], [5.544, 9.327, 3.268], [7.561, 2.207, 1.86], [9.741, 8.043, 5.462], [8.136, 3.822, 11.103], [0.995, 8.925, 5.972], [6.895, 10.151, 5.443], [8.498, 6.75, 0.699], [0.845, 7.319, 1.071], [7.066, 11.045, 9.651], [3.526, 9.738, 6.083], [10.782, 9.273, 3.459], [0.606, 5.703, 8.983], [4.857, 6.148, 3.937], [2.94, 10.99, 8.383], [3.09, 7.465, 5.204], [9.887, 8.954, 0.906], [5.107, 0.273, 6.963], [9.109, 8.223, 9.758], [2.421, 5.887, 3.104], [7.202, 5.22, 9.055], [7.298, 2.531, 8.993], [5.362, 6.982, 9.613], [0.487, 6.332, 5.777], [8.826, 4.502, 2.239], [10.484, 10.245, 8.561], [9.423, 2.971, 5.977]], "Si": [[11.138, 7.732, 6.247], [5.65, 5.549, 8.929], [0.899, 10.119, 3.109], [8.498, 6.069, 2.169], [3.28, 6.096, 4.435], [6.426, 10.289, 10.914], [10.486, 8.74, 9.061], [6.538, 0.972, 2.12], [2.018, 1.446, 10.655], [10.775, 0.576, 8.794], [8.012, 3.906, 9.505], [1.817, 1.475, 4.667], [0.256, 8.757, 0.68], [9.569, 8.3, 3.893], [6.907, 9.878, 3.844], [4.093, 4.402, 6.822], [0.246, 3.261, 0.717], [8.649, 3.197, 1.258], [2.455, 8.92, 5.256], [3.285, 4.126, 9.683], [3.519, 11.134, 6.924], [11.028, 4.322, 9.002], [5.817, 4.992, 3.166], [6.546, 0.303, 6.226], [7.844, 0.999, 8.849], [4.495, 7.846, 10.676], [10.863, 2.575, 6.467], [8.685, 8.244, 0.087]]}}, "run_times": ["melt and quench on the learned potential PET-MAD-S 1.6 (with VASP's single points, to correct its pressure), 6 runs (99 to 102 atoms): 4,690 to 7,009 s each on 4 vCPUs (AMD EPYC).", "r²SCAN+rVV10 relaxation in VASP, 6 runs (99 to 102 atoms): 214 to 910 s each on 16 vCPUs (AMD EPYC, Intel Xeon).", "r²SCAN response to a field in VASP, 4 runs (100 to 102 atoms): 671 to 860 s each on 16 vCPUs (Intel Xeon).", "r²SCAN+rVV10 force constants in VASP, 4 runs (100 to 102 atoms): 376 to 651 s each on 16 vCPUs (AMD EPYC, Intel Xeon).", "r²SCAN+rVV10 elastic constants in VASP, 6 runs (99 to 102 atoms): 599 to 1,006 s each on 16 vCPUs (AMD EPYC, Intel Xeon).", "HSE06 levels in VASP, 4 runs (100 to 102 atoms): 124 to 353 s each on 16 vCPUs (AMD EPYC, Intel Xeon).", "r²SCAN optical spectrum in VASP, 4 runs (100 to 102 atoms): 327 to 586 s each on 16 vCPUs (AMD EPYC, Intel Xeon).", "r²SCAN response to a field in VASP (again, by damped steps, as the Born charges had missed their sum rule), 3 runs (100 to 102 atoms): 1,898 to 2,215 s each on 16 vCPUs (AMD EPYC)."]}